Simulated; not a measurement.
{"material": "amorphous SiO₂/largely crystalline HfO₂ with an oxide layer of 75% P and 25% In", "family": "dipole layers between amorphous silica and largely crystalline hafnia", "design": {"dopant": "P", "codopant": "In", "share": 25}, "added_cations_1e14_per_cm2": {"In": 1.81, "P": 5.44}, "method": "Learned potentials made this structure. NEP89 quenched the two films, and PET-MAD relaxed them, and then, with every mass set to 25 u, melted the middle of the stack at 5000 K, held it at 3200 K for 4.5 ps, cooled it to 1400 K in 9 ps and then to 100 K, and relaxed it. r²SCAN at 500 eV (PAW, Γ point, dipole correction) then relaxed it for up to 12 steps, towards 0.12 eV/Å. Atoms tagged 0 stayed where the potentials put them, and those tagged 2 moved as one body. The undoped stacks' and crystalline oxides' values were calculated beforehand in the DFT code, with the same PAW files. A threshold shift is the vacuum step of a blank, which is the same stack with a layer of HfO₂, less this stack's. In trials with P alone, no chain of bonds joined the silica to the hafnia in 3 of 16 cells. The shift of such a cell is that of two separate faces with the oxide between them, and not of a bonded gate stack.", "check_against_measurements": "This method missed its check: for six elements, differences between mean shifts were 0.32 V off, where 0.25 was allowed and predicting no change gives 0.44. That supports a large change's direction, and not its size. The other quantities are unchecked. No measured shift was compared for In. No measured shift was compared for P.", "limits": "There is no silicon channel, gate metal or fixed charge, and the layer was put at the interface by hand. The potentials have no explicit long-range electrostatics. PET-MAD's energies favour large dipoles more than r²SCAN's do, so it probably exaggerates differences between layers. The slab's free faces can set its gap. The melt's height is fixed by an assumed volume for each oxide, which the added thickness mostly repeats.", "note": "This is one small glass. Its step scatters from glass to glass by 0.6 to 1.2 V, depending on the layer, so only the mean of many is a prediction. A state's shares are as the DFT code divides it among the atoms, and another division would give other shares.", "zero_of_the_shifts": "The blank only adds HfO₂ to HfO₂, which should shift nothing, yet its vacuum step lies 0.26 ± 0.05 V from that of the stack with no layer, for an unknown cause. So the zero of these shifts is unsure by about that much, and those from the blank were mostly more negative than the measured ones.", "threshold_shift_of_all_cells_V": {"mean": -0.354, "standard_error": 0.098, "cells": 124, "mean_from_the_stack_with_no_layer": -0.081}, "r2SCAN": {"vacuum_step_hafnia_less_silica_eV": -1.405, "slab_gap_eV": 3.481, "highest_filled_state_shares": {"O": 0.96, "Si": 0.04, "Hf": 0.0, "In": 0.0, "P": 0.0}, "lowest_empty_state_shares": {"O": 0.54, "Si": 0.03, "Hf": 0.06, "In": 0.36, "P": 0.02}, "threshold_shift_V": -0.217, "largest_force_left_eV_per_angstrom": 0.093, "dopants": {"In": {"effective_coordination_number": 3.93, "oxygen_bond_angstrom": 2.069, "share_of_its_oxygens_on_Si": 0.43, "share_of_its_oxygens_on_Hf": 0.29}, "P": {"effective_coordination_number": 3.94, "oxygen_bond_angstrom": 1.531, "share_of_its_oxygens_on_Si": 0.32, "share_of_its_oxygens_on_Hf": 0.5}}, "Si_O_Si_bridges": 42, "oxygens_on_one_Si": 13, "O_O_bonds": 0}, "structure_from_the_learned_potentials": {"cell_angstrom": [10.5, 10.5, 30.0], "elements": "O Si O Si O O O Si Si Si Si O O O O O O O Si O O O O O O O O Si Si O O O Si Si Si Si O O O O O Si O Si Si O O Si O O O Si Si Si O O Si O O O O O O O O O O Si Si O O Si O O O O Hf O Hf O Hf O O O O O O O Hf O O O O Hf O Hf Hf Hf Hf Hf O O O O O O O O Hf Hf O O O O O O O O Hf Hf O O Hf O Hf O O Hf O Hf O Hf O O Hf O Hf O Hf Hf O Hf O O O O O O In O P O O O O O O P P O O O O P In O P P O O", "tags": "11100011011101111000110011011101001011001111000111100000000100000100000112211211111112122112122122112222121111211122211212222222211211212212112211111111111111111111111111", "positions_angstrom": [[8.342, 3.608, 12.086], [5.162, 1.812, 14.306], [7.308, 2.385, 10.282], [8.991, 2.382, 6.41], [5.299, 9.043, 7.309], [9.316, 6.219, 5.324], [5.682, 0.325, 13.86], [9.721, 10.234, 12.857], [4.609, 7.704, 7.892], [2.84, 2.634, 12.22], [8.853, 2.192, 11.054], [4.542, 8.991, 12.187], [9.418, 9.768, 7.672], [0.605, 9.69, 12.219], [7.306, 5.304, 10.002], [2.326, 7.999, 11.073], [1.806, 4.323, 9.643], [3.86, 3.095, 8.197], [1.38, 1.75, 6.769], [6.755, 5.609, 5.316], [3.998, 2.146, 13.238], [4.526, 7.855, 9.552], [10.026, 8.776, 5.323], [5.055, 3.831, 6.058], [10.158, 3.062, 10.476], [9.014, 0.862, 9.873], [8.08, 2.36, 7.764], [3.938, 7.934, 11.082], [0.314, 4.55, 10.351], [0.509, 5.322, 11.752], [10.437, 7.407, 7.522], [9.18, 1.171, 12.375], [5.292, 5.45, 5.99], [2.692, 6.386, 6.341], [2.649, 0.929, 9.481], [8.342, 5.941, 8.95], [8.746, 8.936, 12.768], [9.834, 5.524, 9.487], [0.071, 2.704, 6.682], [8.96, 0.892, 5.706], [3.01, 1.887, 10.767], [5.2, 9.288, 13.676], [1.412, 2.694, 12.899], [1.104, 9.064, 10.818], [9.948, 10.167, 6.173], [8.339, 5.241, 7.509], [8.464, 3.611, 5.491], [7.729, 1.394, 9.036], [9.05, 8.307, 15.481], [10.077, 10.397, 14.501], [7.532, 6.09, 12.463], [4.161, 2.634, 6.675], [5.199, 0.071, 7.824], [8.218, 5.172, 5.89], [0.951, 0.298, 6.171], [2.693, 2.35, 6.004], [10.4, 7.28, 5.891], [2.547, 5.174, 7.434], [3.906, 0.121, 8.802], [10.391, 8.486, 9.928], [8.208, 7.57, 8.791], [5.4, 6.366, 7.357], [3.919, 6.022, 5.307], [6.625, 0.3, 8.532], [1.715, 1.569, 8.332], [1.748, 10.253, 10.016], [4.995, 1.237, 6.698], [9.597, 8.398, 8.521], [3.162, 4.442, 8.762], [3.12, 7.67, 7.235], [1.366, 6.71, 5.489], [7.363, 4.774, 11.546], [2.79, 2.917, 20.585], [1.799, 9.681, 24.689], [1.8, 6.183, 24.693], [7.197, 1.759, 17.564], [4.061, 4.448, 20.649], [1.798, 2.681, 24.689], [6.285, 9.399, 19.085], [0.262, 6.219, 21.021], [3.623, 1.17, 20.38], [2.946, 6.094, 20.012], [5.27, 4.39, 18.966], [9.22, 5.314, 14.47], [3.3, 4.244, 11.948], [4.204, 4.434, 22.68], [9.132, 2.518, 16.167], [9.454, 4.439, 22.678], [2.95, 7.932, 24.265], [5.615, 9.176, 20.977], [10.466, 9.708, 21.066], [9.458, 7.931, 22.68], [8.183, 9.166, 19.475], [2.947, 0.932, 24.262], [6.725, 0.934, 22.876], [1.134, 6.044, 19.116], [0.364, 9.681, 23.16], [5.615, 6.183, 23.164], [4.242, 7.74, 20.568], [9.424, 7.94, 20.514], [9.451, 0.938, 22.677], [1.479, 4.434, 22.875], [9.491, 9.685, 24.628], [9.489, 2.686, 24.629], [5.433, 7.502, 18.877], [9.492, 6.183, 24.635], [7.037, 5.126, 16.708], [0.543, 7.966, 18.995], [1.776, 9.602, 18.305], [9.191, 4.566, 20.561], [6.729, 4.435, 22.874], [10.282, 4.677, 18.94], [0.046, 2.799, 21.079], [5.27, 6.099, 21.153], [4.201, 0.933, 22.679], [7.052, 6.183, 24.692], [4.242, 9.684, 24.637], [2.5, 0.586, 16.99], [6.289, 2.614, 19.214], [8.196, 0.934, 24.261], [3.233, 9.445, 19.782], [4.242, 6.181, 24.633], [8.201, 7.932, 24.264], [1.484, 7.933, 22.873], [2.947, 4.431, 24.263], [7.048, 2.685, 24.69], [6.732, 7.932, 22.875], [5.611, 2.684, 23.163], [7.05, 9.682, 24.69], [10.205, 1.069, 20.308], [7.957, 3.06, 20.06], [5.612, 9.682, 23.164], [5.601, 0.736, 19.587], [1.544, 0.766, 19.559], [0.362, 2.684, 23.16], [8.271, 6.323, 20.357], [8.199, 4.434, 24.263], [1.476, 0.932, 22.873], [8.124, 7.401, 13.779], [0.364, 6.184, 23.164], [5.276, 2.732, 21.011], [5.472, 5.81, 17.487], [4.206, 7.939, 22.682], [4.238, 2.683, 24.632], [4.022, 2.059, 18.293], [8.527, 0.053, 16.445], [6.368, 8.231, 13.98], [4.376, 6.48, 11.785], [7.858, 3.958, 15.221], [0.297, 9.595, 16.792], [4.437, 5.021, 11.32], [4.107, 4.769, 16.324], [5.343, 9.617, 17.148], [4.299, 5.066, 9.772], [4.388, 1.751, 15.81], [1.952, 4.814, 14.925], [5.736, 4.359, 11.744], [3.353, 1.817, 16.946], [9.682, 9.645, 15.793], [5.045, 7.308, 16.212], [4.089, 9.156, 14.933], [2.359, 3.024, 16.635], [9.535, 1.286, 18.378], [2.593, 4.581, 16.258], [0.368, 4.392, 13.519], [6.343, 2.851, 14.452], [4.397, 8.67, 16.399], [8.639, 1.486, 17.156], [3.062, 8.491, 17.147], [1.967, 5.42, 17.362]]}, "structure_after_r2SCAN": {"cell_angstrom": [10.5, 10.5, 30.0], "elements": "O Si O Si O O O Si Si Si Si O O O O O O O Si O O O O O O O O Si Si O O O Si Si Si Si O O O O O Si O Si Si O O Si O O O Si Si Si O O Si O O O O O O O O O O Si Si O O Si O O O O Hf O Hf O Hf O O O O O O O Hf O O O O Hf O Hf Hf Hf Hf Hf O O O O O O O O Hf Hf O O O O O O O O Hf Hf O O Hf O Hf O O Hf O Hf O Hf O O Hf O Hf O Hf Hf O Hf O O O O O O In O P O O O O O O P P O O O O P In O P P O O", "tags": "11100011011101111000110011011101001011001111000111100000000100000100000112211211111112122112122122112222121111211122211212222222211211212212112211111111111111111111111111", "positions_angstrom": [[8.312, 3.564, 12.106], [5.092, 1.658, 14.153], [7.312, 2.367, 10.283], [8.991, 2.382, 6.41], [5.299, 9.043, 7.309], [9.316, 6.219, 5.324], [5.668, 0.204, 13.701], [9.688, 10.15, 12.74], [4.609, 7.704, 7.892], [2.738, 2.558, 12.178], [8.858, 2.152, 11.03], [4.582, 8.949, 11.996], [9.418, 9.768, 7.672], [0.618, 9.674, 12.157], [7.289, 5.21, 9.924], [2.303, 7.91, 11.044], [1.794, 4.301, 9.62], [3.86, 3.095, 8.197], [1.38, 1.75, 6.769], [6.755, 5.609, 5.316], [3.859, 1.979, 13.172], [4.522, 7.78, 9.529], [10.026, 8.776, 5.323], [5.055, 3.831, 6.058], [10.126, 3.078, 10.475], [9.03, 0.867, 9.831], [8.08, 2.36, 7.764], [3.913, 7.84, 11.03], [0.311, 4.553, 10.315], [0.531, 5.337, 11.7], [10.437, 7.407, 7.522], [9.145, 1.11, 12.323], [5.292, 5.45, 5.99], [2.692, 6.386, 6.341], [2.623, 0.877, 9.456], [8.342, 5.941, 8.95], [8.738, 8.84, 12.612], [9.831, 5.536, 9.476], [0.071, 2.704, 6.682], [8.96, 0.892, 5.706], [2.935, 1.838, 10.73], [5.179, 9.182, 13.502], [1.297, 2.636, 12.82], [1.112, 9.0, 10.779], [9.948, 10.167, 6.173], [8.339, 5.241, 7.509], [8.464, 3.611, 5.491], [7.728, 1.39, 9.02], [8.882, 8.2, 15.356], [10.009, 10.268, 14.381], [7.422, 6.022, 12.323], [4.161, 2.634, 6.675], [5.199, 0.071, 7.824], [8.218, 5.172, 5.89], [0.951, 0.298, 6.171], [2.693, 2.35, 6.004], [10.4, 7.28, 5.891], [2.547, 5.174, 7.434], [3.906, 0.121, 8.802], [10.367, 8.442, 9.932], [8.208, 7.57, 8.791], [5.4, 6.366, 7.357], [3.919, 6.022, 5.307], [6.625, 0.3, 8.532], [1.715, 1.569, 8.332], [1.757, 10.145, 9.92], [4.995, 1.237, 6.698], [9.597, 8.398, 8.521], [3.162, 4.442, 8.762], [3.12, 7.67, 7.235], [1.366, 6.71, 5.489], [7.305, 4.675, 11.46], [2.444, 2.613, 20.272], [1.468, 9.353, 24.241], [1.469, 5.855, 24.245], [6.924, 1.809, 17.055], [3.719, 4.152, 20.206], [1.466, 2.352, 24.241], [6.023, 9.105, 18.704], [-0.039, 5.888, 20.575], [3.331, 0.906, 20.009], [2.604, 5.834, 19.73], [4.967, 4.138, 18.543], [9.125, 5.347, 14.31], [3.259, 4.163, 11.947], [3.873, 4.105, 22.232], [8.993, 2.426, 15.797], [9.122, 4.111, 22.23], [2.618, 7.604, 23.817], [5.322, 8.886, 20.566], [10.206, 9.37, 20.621], [9.126, 7.603, 22.232], [7.935, 8.905, 19.053], [2.615, 0.603, 23.814], [6.394, 0.606, 22.428], [0.856, 5.719, 18.699], [0.032, 9.353, 22.712], [5.283, 5.855, 22.716], [3.95, 7.417, 20.153], [9.156, 7.632, 20.054], [9.119, 0.61, 22.229], [1.148, 4.105, 22.427], [9.159, 9.357, 24.18], [9.157, 2.357, 24.181], [5.148, 7.208, 18.478], [9.161, 5.855, 24.187], [6.929, 5.077, 16.382], [0.297, 7.629, 18.539], [1.546, 9.308, 17.961], [8.893, 4.272, 20.095], [6.398, 4.106, 22.426], [9.985, 4.389, 18.458], [-0.3, 2.478, 20.63], [4.969, 5.772, 20.714], [3.869, 0.604, 22.231], [6.72, 5.854, 24.244], [3.91, 9.356, 24.189], [2.341, 0.286, 16.626], [5.953, 2.358, 18.774], [7.864, 0.605, 23.813], [2.967, 9.163, 19.427], [3.91, 5.852, 24.185], [7.869, 7.604, 23.816], [1.153, 7.604, 22.425], [2.615, 4.102, 23.815], [6.716, 2.357, 24.242], [6.4, 7.603, 22.427], [5.279, 2.356, 22.715], [6.719, 9.353, 24.242], [9.923, 0.748, 19.872], [7.565, 2.863, 19.67], [5.281, 9.354, 22.716], [5.361, 0.445, 19.097], [1.266, 0.49, 19.15], [0.03, 2.355, 22.712], [7.984, 6.037, 19.891], [7.867, 4.105, 23.815], [1.144, 0.604, 22.425], [8.086, 7.3, 13.624], [0.032, 5.856, 22.716], [4.922, 2.403, 20.568], [5.281, 5.571, 17.11], [3.875, 7.61, 22.234], [3.906, 2.354, 24.184], [3.675, 1.87, 18.007], [8.213, 0.001, 16.071], [6.332, 8.132, 13.866], [4.326, 6.406, 11.802], [7.738, 3.912, 14.884], [-0.067, 9.604, 16.731], [4.39, 4.948, 11.33], [4.056, 4.389, 15.894], [5.109, 9.264, 16.789], [4.278, 5.046, 9.785], [4.357, 1.456, 15.651], [1.805, 4.77, 14.745], [5.689, 4.258, 11.699], [3.164, 1.532, 16.61], [9.43, 9.575, 15.624], [4.674, 6.976, 15.792], [3.922, 8.977, 14.585], [2.221, 2.71, 16.108], [9.156, 1.193, 18.038], [2.541, 4.283, 15.95], [0.238, 4.338, 13.396], [6.22, 2.752, 14.242], [4.131, 8.375, 16.017], [8.37, 1.447, 16.762], [2.768, 8.231, 16.722], [2.063, 4.984, 17.216]]}, "run_times": ["melt and quench of 2 cells with the learned potential PET-MAD, 64 runs (170 atoms): 2,141 to 4,055 s each on 4 vCPUs (AMD EPYC, Intel Xeon).", "r²SCAN relaxation, 128 runs (170 atoms): 120 to 1,456 s each on 16 vCPUs (AMD EPYC, Intel Xeon).", "HSE06 single point, 4 runs (170 atoms): 403 to 1,291 s each on 16 vCPUs (AMD EPYC, Intel Xeon)."]}